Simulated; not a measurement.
{"series": "Ions by the loss of NH2 from Ga(NH2)X2, in the gas", "what_changes": "the ligand X", "about": "These values are gathered from the members' own records, and the series may have further members that aren't given here. A pair of members is compared in the methods that have both. The methods disagree on it if two put it in opposite orders, each by more than any stated margin, and it's otherwise too close to tell if one is within that margin. Signs are counted likewise. A percentage is null where the mean size is within the margin. Agreement between methods doesn't show that they're right.", "quantities": [{"quantity": "the threshold at 0 K of dissociative attachment, with the electron on what is lost, in eV", "methods_and_checks": ["A threshold is the least energy that an electron has to bring for the parts at rest, with no barrier or resonance calculated, and a negative one means that the step gives out energy. Single points in PySCF, in a triple-zeta basis with diffuse functions (quadruple zeta for CCSD(T)), on ωB97X-D3(BJ) structures, with a shared spin–orbit shift and, unless the value is vertical, zero-point energy. A member may never have been made. Each ion has the lowest form that any start reached. Other isomers weren't searched for, and may lie lower. Thresholds of attachment aren't checked against measurements."], "members": [{"member": "e⁻ + GaH2(NH2) → GaH2 + NH2⁻ (X = H)", "ωB97M-V": 3.29, "PBE0-D3(BJ)": 3.31, "r²SCAN-D4": 3.26, "B2GP-PLYP-D3(BJ)": 3.35, "CCSD(T)": 3.32}, {"member": "e⁻ + GaMe2(NH2) → GaMe2 + NH2⁻ (X = Me)", "ωB97M-V": 3.31, "PBE0-D3(BJ)": 3.31, "r²SCAN-D4": 3.25, "B2GP-PLYP-D3(BJ)": 3.34, "CCSD(T)": 3.34}, {"member": "e⁻ + GaF2(NH2) → GaF2 + NH2⁻ (X = F)", "ωB97M-V": 3.02, "PBE0-D3(BJ)": 3.04, "r²SCAN-D4": 2.94, "B2GP-PLYP-D3(BJ)": 3.07, "CCSD(T)": 3.09}, {"member": "e⁻ + GaCl2(NH2) → GaCl2 + NH2⁻ (X = Cl)", "ωB97M-V": 3.0, "PBE0-D3(BJ)": 3.0, "r²SCAN-D4": 2.93, "B2GP-PLYP-D3(BJ)": 3.04, "CCSD(T)": 3.06}, {"member": "e⁻ + Ga(NH2)(NHtBu)2 → Ga(NHtBu)2 + NH2⁻ (X = NHtBu, tert-butylamido)", "ωB97M-V": 3.12, "PBE0-D3(BJ)": 3.08, "r²SCAN-D4": 2.96, "B2GP-PLYP-D3(BJ)": 3.11}], "agreement": {"margin": 0.05, "all methods": {"on_each_member's_sign": {"agree": 5, "disagree": 0}, "on_each_pair's_order": {"agree": 6, "disagree": 0, "too_close_to_tell": 4}}, "PBE0-D3(BJ) against ωB97M-V": {"on_each_member's_sign": {"agree": 5, "disagree": 0}, "on_each_pair's_order": {"agree": 7, "disagree": 0, "too_close_to_tell": 3}, "mean_difference": 0.0, "mean_absolute_difference_as_percent_of_the_mean_size": 0.5, "mean_absolute_difference_in_changes_between_members_as_percent_of_their_mean_size": 15.7}, "r²SCAN-D4 against ωB97M-V": {"on_each_member's_sign": {"agree": 5, "disagree": 0}, "on_each_pair's_order": {"agree": 6, "disagree": 0, "too_close_to_tell": 4}, "mean_difference": -0.08, "mean_absolute_difference_as_percent_of_the_mean_size": 2.5, "mean_absolute_difference_in_changes_between_members_as_percent_of_their_mean_size": 31.5}, "B2GP-PLYP-D3(BJ) against ωB97M-V": {"on_each_member's_sign": {"agree": 5, "disagree": 0}, "on_each_pair's_order": {"agree": 7, "disagree": 0, "too_close_to_tell": 3}, "mean_difference": 0.034, "mean_absolute_difference_as_percent_of_the_mean_size": 1.2, "mean_absolute_difference_in_changes_between_members_as_percent_of_their_mean_size": 18.0}, "CCSD(T) against ωB97M-V": {"on_each_member's_sign": {"agree": 4, "disagree": 0}, "on_each_pair's_order": {"agree": 4, "disagree": 0, "too_close_to_tell": 2}, "mean_difference": 0.0475, "mean_absolute_difference_as_percent_of_the_mean_size": 1.5, "mean_absolute_difference_in_changes_between_members_as_percent_of_their_mean_size": 12.5}}}, {"quantity": "the threshold at 0 K of dissociative ionisation, in eV", "methods_and_checks": ["A threshold is the least energy that an electron has to bring for the parts at rest, with no barrier or resonance calculated, and a negative one means that the step gives out energy. Single points in PySCF, in a triple-zeta basis with diffuse functions (quadruple zeta for CCSD(T)), on ωB97X-D3(BJ) structures, with a shared spin–orbit shift and, unless the value is vertical, zero-point energy. A member may never have been made. Each ion has the lowest form that any start reached. Other isomers weren't searched for, and may lie lower. The check that follows covers only the members that are marked as within it. On 16 measured thresholds of dissociative ionisation (of halomethanes, three hydrides and three carbonyls), ωB97M-V is off by a mean of 0.25 eV (2.1%), which passes the limit of 3% that was set beforehand, as do its trends."], "members": [{"member": "e⁻ + GaH2(NH2) → GaH2⁺ + NH2 + 2 e⁻ (X = H)", "ωB97M-V": 10.92, "PBE0-D3(BJ)": 10.9, "r²SCAN-D4": 10.96, "B2GP-PLYP-D3(BJ)": 10.95, "CCSD(T)": 11.04}, {"member": "e⁻ + GaMe2(NH2) → GaMe2⁺ + NH2 + 2 e⁻ (X = Me)", "ωB97M-V": 9.86, "PBE0-D3(BJ)": 9.76, "r²SCAN-D4": 9.78, "B2GP-PLYP-D3(BJ)": 9.86, "CCSD(T)": 10.02}, {"member": "e⁻ + GaF2(NH2) → GaF2⁺ + NH2 + 2 e⁻ (X = F)", "ωB97M-V": 12.95, "PBE0-D3(BJ)": 12.88, "r²SCAN-D4": 12.86, "B2GP-PLYP-D3(BJ)": 12.95, "CCSD(T)": 13.05}, {"member": "e⁻ + GaCl2(NH2) → GaCl2⁺ + NH2 + 2 e⁻ (X = Cl)", "ωB97M-V": 11.8, "PBE0-D3(BJ)": 11.72, "r²SCAN-D4": 11.73, "B2GP-PLYP-D3(BJ)": 11.79, "CCSD(T)": 11.9}, {"member": "e⁻ + Ga(NH2)(NHtBu)2 → Ga(NHtBu)2⁺ + NH2 + 2 e⁻ (X = NHtBu, tert-butylamido)", "ωB97M-V": 9.57, "PBE0-D3(BJ)": 9.42, "r²SCAN-D4": 9.38, "B2GP-PLYP-D3(BJ)": 9.53}], "agreement": {"margin": 0.05, "all methods": {"on_each_member's_sign": {"agree": 5, "disagree": 0}, "on_each_pair's_order": {"agree": 10, "disagree": 0}}, "PBE0-D3(BJ) against ωB97M-V": {"on_each_member's_sign": {"agree": 5, "disagree": 0}, "on_each_pair's_order": {"agree": 10, "disagree": 0}, "mean_difference": -0.084, "mean_absolute_difference_as_percent_of_the_mean_size": 0.8, "mean_absolute_difference_in_changes_between_members_as_percent_of_their_mean_size": 3.3}, "r²SCAN-D4 against ωB97M-V": {"on_each_member's_sign": {"agree": 5, "disagree": 0}, "on_each_pair's_order": {"agree": 10, "disagree": 0}, "mean_difference": -0.078, "mean_absolute_difference_as_percent_of_the_mean_size": 0.9, "mean_absolute_difference_in_changes_between_members_as_percent_of_their_mean_size": 5.5}, "B2GP-PLYP-D3(BJ) against ωB97M-V": {"on_each_member's_sign": {"agree": 5, "disagree": 0}, "on_each_pair's_order": {"agree": 10, "disagree": 0}, "mean_difference": -0.004, "mean_absolute_difference_as_percent_of_the_mean_size": 0.1, "mean_absolute_difference_in_changes_between_members_as_percent_of_their_mean_size": 1.7}, "CCSD(T) against ωB97M-V": {"on_each_member's_sign": {"agree": 4, "disagree": 0}, "on_each_pair's_order": {"agree": 6, "disagree": 0}, "mean_difference": 0.12, "mean_absolute_difference_as_percent_of_the_mean_size": 1.1, "mean_absolute_difference_in_changes_between_members_as_percent_of_their_mean_size": 2.0}}}, {"quantity": "the threshold at 0 K of dissociative attachment, with the electron on what remains, in eV", "methods_and_checks": ["A threshold is the least energy that an electron has to bring for the parts at rest, with no barrier or resonance calculated, and a negative one means that the step gives out energy. Single points in PySCF, in a triple-zeta basis with diffuse functions (quadruple zeta for CCSD(T)), on ωB97X-D3(BJ) structures, with a shared spin–orbit shift and, unless the value is vertical, zero-point energy. A member may never have been made. Each ion has the lowest form that any start reached. Other isomers weren't searched for, and may lie lower. Thresholds of attachment aren't checked against measurements."], "members": [{"member": "e⁻ + GaH2(NH2) → GaH2⁻ + NH2 (X = H)", "ωB97M-V": 2.78, "PBE0-D3(BJ)": 2.74, "r²SCAN-D4": 2.69, "B2GP-PLYP-D3(BJ)": 2.92, "CCSD(T)": 2.85}, {"member": "e⁻ + GaMe2(NH2) → GaMe2⁻ + NH2 (X = Me)", "ωB97M-V": 3.0, "PBE0-D3(BJ)": 2.97, "r²SCAN-D4": 2.89, "B2GP-PLYP-D3(BJ)": 3.05, "CCSD(T)": 3.01}, {"member": "e⁻ + GaF2(NH2) → GaF2⁻ + NH2 (X = F)", "ωB97M-V": 0.76, "PBE0-D3(BJ)": 0.79, "r²SCAN-D4": 0.72, "B2GP-PLYP-D3(BJ)": 0.88, "CCSD(T)": 0.91}, {"member": "e⁻ + GaCl2(NH2) → GaCl2⁻ + NH2 (X = Cl)", "ωB97M-V": 0.56, "PBE0-D3(BJ)": 0.57, "r²SCAN-D4": 0.52, "B2GP-PLYP-D3(BJ)": 0.66, "CCSD(T)": 0.68}, {"member": "e⁻ + Ga(NH2)(NHtBu)2 → Ga(NHtBu)2⁻ + NH2 (X = NHtBu, tert-butylamido)", "ωB97M-V": 2.16, "PBE0-D3(BJ)": 2.14, "r²SCAN-D4": 2.0, "B2GP-PLYP-D3(BJ)": 2.24}], "agreement": {"margin": 0.05, "all methods": {"on_each_member's_sign": {"agree": 5, "disagree": 0}, "on_each_pair's_order": {"agree": 10, "disagree": 0}}, "PBE0-D3(BJ) against ωB97M-V": {"on_each_member's_sign": {"agree": 5, "disagree": 0}, "on_each_pair's_order": {"agree": 10, "disagree": 0}, "mean_difference": -0.01, "mean_absolute_difference_as_percent_of_the_mean_size": 1.4, "mean_absolute_difference_in_changes_between_members_as_percent_of_their_mean_size": 2.6}, "r²SCAN-D4 against ωB97M-V": {"on_each_member's_sign": {"agree": 5, "disagree": 0}, "on_each_pair's_order": {"agree": 10, "disagree": 0}, "mean_difference": -0.088, "mean_absolute_difference_as_percent_of_the_mean_size": 4.8, "mean_absolute_difference_in_changes_between_members_as_percent_of_their_mean_size": 4.5}, "B2GP-PLYP-D3(BJ) against ωB97M-V": {"on_each_member's_sign": {"agree": 5, "disagree": 0}, "on_each_pair's_order": {"agree": 10, "disagree": 0}, "mean_difference": 0.098, "mean_absolute_difference_as_percent_of_the_mean_size": 5.3, "mean_absolute_difference_in_changes_between_members_as_percent_of_their_mean_size": 3.2}, "CCSD(T) against ωB97M-V": {"on_each_member's_sign": {"agree": 4, "disagree": 0}, "on_each_pair's_order": {"agree": 6, "disagree": 0}, "mean_difference": 0.0875, "mean_absolute_difference_as_percent_of_the_mean_size": 4.9, "mean_absolute_difference_in_changes_between_members_as_percent_of_their_mean_size": 5.0}}}]}